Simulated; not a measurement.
{"series": "Oxygen vacancies in amorphous In–Ga–Zn oxide (In:Ga:Zn = 3:1:1)", "what_changes": "the site, named by the metals about the O that was taken out", "about": "These values are gathered from the members' own records, and the series may have further members that aren't given here. A pair of members is compared in the methods that have both. The methods disagree on it if two put it in opposite orders, each by more than any stated margin, and it's otherwise too close to tell if one is within that margin. Signs are counted likewise. A percentage is null where the mean size is within the margin. Agreement between methods doesn't show that they're right.", "quantities": [{"quantity": "the level (+2/0) from the conduction edge, in eV", "methods_and_checks": ["Plane-wave PAW DFT, in periodic amorphous cells of about 72 metal atoms that a learned potential quenched and r²SCAN relaxed. r²SCAN found the structures, and the hybrids are single points there. DD-PBE0 has 1/ε∞ of exact exchange, and HISS is a double range-separated hybrid. \"HSE06, relaxed\" is no single point, but has each structure converged again in HSE06. At each charge DFT relaxed starting structures about the site, and for a full shell that stayed there a learned potential proposed more. The lowest form at the site was taken, which needn't be the lowest in the cell. Where hops were searched, it then settled, step by step, into any lower minimum that it reaches with its electrons kept, either over less than 0.2 eV or, if that minimum is no hop away, by a way no higher than its lowest hop. Values are for the settled form unless they say otherwise. A vacancy lies at that O site of the perfect film which is left over when all O are matched to those by the least movement, so it can move while trapped electrons stay on some of the same metals. An ionised one often settles at another site, and its main level then includes that move. Annealing, which wasn't done, would let an ionised one find lower sites and the glass close up further about it, and so raise its levels. A formation energy has the Fermi level at the conduction edge, counts O from ½O₂ and H from ½H₂ at rest, and has Kumagai and Oba's correction for a charge's images. A level (q/q′) is the Fermi level at which those charges tie. Levels are counted from the same method's conduction edge in the perfect cell, with its atoms at rest, so a negative one is in the gap and a positive one in the band. A site that has no such form, as one that traps nothing, has no value. From each method's conduction edge, 29 levels lay on average 0.57 eV higher in r²SCAN than in the RPA with G₀W₀'s edge, and 0.40 higher in HSE06 (19 and 14% of G₀W₀'s gap). DD-PBE0's and HISS's differed from the RPA's by 2 and 5% of it (root mean squares), though their gaps are 17% wider. In a larger sample r²SCAN's offset from the RPA was about 60% greater in Ga₂O₃ than in In-rich films, and HSE06's 35% (from seven and eight levels), so both probably understate a fall in levels with Ga. Shallow forms may ionise in a larger cell, and are commonest in films with little Ga. We found no measured thermodynamic level or formation energy of this defect in an amorphous film, so those and their trends with composition are unchecked. In crystalline ZnO, each method makes the vacancy deep, with no stable +1 charge, as is observed. Its filled level's depth there was 32% (1.0 eV) less than its absorption peak's energy in HSE06, which misses our bar of 0.8 eV, and 9 to 11% less in DD-PBE0 and HISS. With no bar set, 53 neutral vacancies' filled levels in amorphous InGaZnO₄ were compared with the mean optical depths of states in two sorts of transistor, which were put down to vacancies only by comparison with DFT. On average HSE06's were 17 and 31% too shallow, DD-PBE0's 36 and 13% too deep, and HISS's within 15%. HSE06's gap of amorphous InGaZnO₄ is 21% under measured ones, and DD-PBE0's and HISS's are 8 to 9% over."], "members": [{"member": "cell 1, site 112 (In2Ga)", "note": "Its trapped form is shallow in r²SCAN.", "r²SCAN": 0.75, "HSE06": 0.55, "DD-PBE0": 0.21, "HISS": 0.23, "HSE06, relaxed": 0.53}, {"member": "cell 1, site 124 (In3)", "r²SCAN": 0.31, "HSE06": 0.14, "DD-PBE0": -0.2, "HISS": -0.17, "HSE06, relaxed": 0.12}, {"member": "cell 1, site 127 (In2Ga2)", "r²SCAN": 0.23, "HSE06": 0.06, "DD-PBE0": -0.28, "HISS": -0.27, "HSE06, relaxed": 0.04}, {"member": "cell 1, site 95 (In2Zn)", "note": "Its trapped form is shallow in r²SCAN.", "r²SCAN": 0.67, "HSE06": 0.53, "DD-PBE0": 0.21, "HISS": 0.32, "HSE06, relaxed": 0.49}, {"member": "cell 2, site 106 (In3)", "r²SCAN": 0.46, "HSE06": 0.31, "DD-PBE0": -0.02, "HISS": 0.02, "HSE06, relaxed": 0.27}, {"member": "cell 2, site 159 (In2Zn2)", "r²SCAN": 0.4, "HSE06": 0.21, "DD-PBE0": -0.12, "HISS": -0.09, "HSE06, relaxed": 0.13}, {"member": "cell 2, site 160 (In3)", "r²SCAN": 0.63, "HSE06": 0.41, "DD-PBE0": 0.08, "HISS": 0.05}, {"member": "cell 2, site 72 (In2Zn)", "note": "Its trapped form is shallow in r²SCAN.", "HSE06": 0.32, "DD-PBE0": 0.01, "HISS": 0.13, "HSE06, relaxed": 0.23}, {"member": "cell 3, site 118 (In2Zn2)", "note": "Its defect led to a lower form of the cell.", "r²SCAN": 0.74, "HSE06": 0.66, "DD-PBE0": 0.35, "HISS": 0.51, "HSE06, relaxed": 0.62}, {"member": "cell 3, site 136 (In3Ga)", "r²SCAN": 0.15, "HSE06": -0.09, "DD-PBE0": -0.43, "HISS": -0.52, "HSE06, relaxed": -0.13}, {"member": "cell 3, site 154 (In4)", "r²SCAN": -0.08, "HSE06": -0.3, "DD-PBE0": -0.64, "HISS": -0.65, "HSE06, relaxed": -0.34}, {"member": "cell 3, site 71 (In2GaZn)", "HSE06": 0.23, "DD-PBE0": -0.1, "HISS": -0.02, "HSE06, relaxed": 0.17}, {"member": "cell 4, site 114 (In2Zn)", "r²SCAN": 0.41, "HSE06": 0.27, "DD-PBE0": -0.07, "HISS": -0.01, "HSE06, relaxed": 0.24}, {"member": "cell 4, site 144 (InZn3)", "r²SCAN": 0.17, "HSE06": 0.05, "DD-PBE0": -0.28, "HISS": -0.19, "HSE06, relaxed": 0.01}, {"member": "cell 4, site 160 (In3Ga)", "note": "Its trapped form is shallow in r²SCAN.", "r²SCAN": 0.97, "HSE06": 0.82, "DD-PBE0": 0.49, "HISS": 0.61}, {"member": "cell 4, site 93 (In3Ga)", "r²SCAN": 0.43, "HSE06": 0.23, "DD-PBE0": -0.11, "HISS": -0.12, "HSE06, relaxed": 0.2}, {"member": "cell 5, site 107 (In3Zn)", "note": "Its trapped form is shallow in r²SCAN.", "r²SCAN": 0.14, "HSE06": -0.03, "DD-PBE0": -0.36, "HISS": -0.31, "HSE06, relaxed": -0.06}, {"member": "cell 5, site 117 (In3)", "r²SCAN": 0.13, "HSE06": -0.1, "DD-PBE0": -0.44, "HISS": -0.46, "HSE06, relaxed": -0.13}, {"member": "cell 5, site 126 (In3)", "note": "It traps nothing in r²SCAN."}, {"member": "cell 5, site 99 (In3Zn)", "r²SCAN": 0.71, "HSE06": 0.46, "DD-PBE0": 0.12, "HISS": 0.07, "HSE06, relaxed": 0.44}, {"member": "cell 6, site 152 (In2Zn2)", "r²SCAN": 0.76, "HSE06": 0.53, "DD-PBE0": 0.19, "HISS": 0.19, "HSE06, relaxed": 0.49}, {"member": "cell 6, site 158 (In2Ga)", "HSE06": 0.22, "DD-PBE0": -0.12, "HISS": -0.04, "HSE06, relaxed": 0.18}, {"member": "cell 6, site 71 (In2GaZn)", "note": "In r²SCAN its lowest trapped form lost its electrons when relaxed further."}, {"member": "cell 6, site 84 (In4)", "r²SCAN": 0.43, "HSE06": 0.23, "DD-PBE0": -0.1, "HISS": -0.09, "HSE06, relaxed": 0.19}, {"member": "cell 7, site 113 (In2Ga)", "r²SCAN": 0.13, "HSE06": -0.07, "DD-PBE0": -0.41, "HISS": -0.48, "HSE06, relaxed": -0.09}, {"member": "cell 7, site 115 (In2GaZn)", "note": "Its trapped form is shallow in r²SCAN.", "r²SCAN": 1.1, "HSE06": 1.01, "DD-PBE0": 0.69, "HISS": 0.89, "HSE06, relaxed": 0.97}, {"member": "cell 7, site 124 (In2Zn2)", "r²SCAN": 0.55, "HSE06": 0.31, "DD-PBE0": -0.03, "HISS": -0.09, "HSE06, relaxed": 0.28}, {"member": "cell 7, site 151 (In4)", "note": "Its trapped form is shallow in r²SCAN.", "r²SCAN": 1.04, "HSE06": 0.87, "DD-PBE0": 0.55, "HISS": 0.68, "HSE06, relaxed": 0.82}, {"member": "cell 8, site 108 (In2Zn2)", "note": "Its trapped form is shallow in r²SCAN.", "r²SCAN": 0.23, "HSE06": 0.1, "DD-PBE0": -0.23, "HISS": -0.18, "HSE06, relaxed": 0.07}, {"member": "cell 8, site 110 (In2Zn2)", "HSE06": 0.21, "DD-PBE0": -0.12, "HISS": -0.06, "HSE06, relaxed": 0.19}, {"member": "cell 8, site 123 (In4)", "r²SCAN": 0.75, "HSE06": 0.58, "DD-PBE0": 0.25, "HISS": 0.33}, {"member": "cell 8, site 148 (InGa2)", "note": "Its trapped form is shallow in r²SCAN.", "r²SCAN": 1.31, "HSE06": 1.2, "DD-PBE0": 0.88, "HISS": 1.02, "HSE06, relaxed": 1.17}]}, {"quantity": "the level (+2/0) from the conduction edge once each charge has made the most downhill of its lowest few hops, if any, in eV", "methods_and_checks": ["Plane-wave PAW DFT, in periodic amorphous cells of about 72 metal atoms that a learned potential quenched and r²SCAN relaxed. r²SCAN found the structures, and the hybrids are single points there. DD-PBE0 has 1/ε∞ of exact exchange, and HISS is a double range-separated hybrid. \"HSE06, relaxed\" is no single point, but has each structure converged again in HSE06. At each charge DFT relaxed starting structures about the site, and for a full shell that stayed there a learned potential proposed more. The lowest form at the site was taken, which needn't be the lowest in the cell. Where hops were searched, it then settled, step by step, into any lower minimum that it reaches with its electrons kept, either over less than 0.2 eV or, if that minimum is no hop away, by a way no higher than its lowest hop. Values are for the settled form unless they say otherwise. A vacancy lies at that O site of the perfect film which is left over when all O are matched to those by the least movement, so it can move while trapped electrons stay on some of the same metals. An ionised one often settles at another site, and its main level then includes that move. Annealing, which wasn't done, would let an ionised one find lower sites and the glass close up further about it, and so raise its levels. A formation energy has the Fermi level at the conduction edge, counts O from ½O₂ and H from ½H₂ at rest, and has Kumagai and Oba's correction for a charge's images. A level (q/q′) is the Fermi level at which those charges tie. Levels are counted from the same method's conduction edge in the perfect cell, with its atoms at rest, so a negative one is in the gap and a positive one in the band. A site that has no such form, as one that traps nothing, has no value. From each method's conduction edge, 29 levels lay on average 0.57 eV higher in r²SCAN than in the RPA with G₀W₀'s edge, and 0.40 higher in HSE06 (19 and 14% of G₀W₀'s gap). DD-PBE0's and HISS's differed from the RPA's by 2 and 5% of it (root mean squares), though their gaps are 17% wider. In a larger sample r²SCAN's offset from the RPA was about 60% greater in Ga₂O₃ than in In-rich films, and HSE06's 35% (from seven and eight levels), so both probably understate a fall in levels with Ga. Shallow forms may ionise in a larger cell, and are commonest in films with little Ga. We found no measured thermodynamic level or formation energy of this defect in an amorphous film, so those and their trends with composition are unchecked. In crystalline ZnO, each method makes the vacancy deep, with no stable +1 charge, as is observed. Its filled level's depth there was 32% (1.0 eV) less than its absorption peak's energy in HSE06, which misses our bar of 0.8 eV, and 9 to 11% less in DD-PBE0 and HISS. With no bar set, 53 neutral vacancies' filled levels in amorphous InGaZnO₄ were compared with the mean optical depths of states in two sorts of transistor, which were put down to vacancies only by comparison with DFT. On average HSE06's were 17 and 31% too shallow, DD-PBE0's 36 and 13% too deep, and HISS's within 15%. HSE06's gap of amorphous InGaZnO₄ is 21% under measured ones, and DD-PBE0's and HISS's are 8 to 9% over."], "members": [{"member": "cell 1, site 112 (In2Ga)", "note": "Its trapped form is shallow in r²SCAN.", "r²SCAN": 0.75, "HSE06": 0.55, "DD-PBE0": 0.21, "HISS": 0.23, "HSE06, relaxed": 0.53}, {"member": "cell 1, site 124 (In3)", "r²SCAN": 0.5, "HSE06": 0.26, "DD-PBE0": -0.08, "HISS": -0.15, "HSE06, relaxed": 0.25}, {"member": "cell 1, site 127 (In2Ga2)", "r²SCAN": 0.45, "HSE06": 0.25, "DD-PBE0": -0.09, "HISS": -0.09, "HSE06, relaxed": 0.23}, {"member": "cell 1, site 95 (In2Zn)", "note": "Its trapped form is shallow in r²SCAN.", "r²SCAN": 0.67, "HSE06": 0.53, "DD-PBE0": 0.21, "HISS": 0.32, "HSE06, relaxed": 0.49}, {"member": "cell 2, site 106 (In3)", "r²SCAN": 0.62, "HSE06": 0.44, "DD-PBE0": 0.1, "HISS": 0.09, "HSE06, relaxed": 0.41}, {"member": "cell 2, site 159 (In2Zn2)", "r²SCAN": 0.86, "HSE06": 0.71, "DD-PBE0": 0.39, "HISS": 0.5, "HSE06, relaxed": 0.65}, {"member": "cell 2, site 160 (In3)", "r²SCAN": 0.79, "HSE06": 0.6, "DD-PBE0": 0.26, "HISS": 0.2, "HSE06, relaxed": 0.57}, {"member": "cell 2, site 72 (In2Zn)", "note": "Its trapped form is shallow in r²SCAN.", "r²SCAN": 0.65, "HSE06": 0.52, "DD-PBE0": 0.21, "HISS": 0.32, "HSE06, relaxed": 0.43}, {"member": "cell 3, site 118 (In2Zn2)", "note": "Its defect led to a lower form of the cell.", "r²SCAN": 0.76, "HSE06": 0.63, "DD-PBE0": 0.3, "HISS": 0.35, "HSE06, relaxed": 0.57}, {"member": "cell 3, site 136 (In3Ga)", "r²SCAN": 0.8, "HSE06": 0.6, "DD-PBE0": 0.27, "HISS": 0.29, "HSE06, relaxed": 0.54}, {"member": "cell 3, site 154 (In4)", "r²SCAN": 0.28, "HSE06": 0.07, "DD-PBE0": -0.27, "HISS": -0.27, "HSE06, relaxed": 0.03}, {"member": "cell 3, site 71 (In2GaZn)", "r²SCAN": 1.1, "HSE06": 0.92, "DD-PBE0": 0.58, "HISS": 0.6, "HSE06, relaxed": 0.86}, {"member": "cell 4, site 114 (In2Zn)", "r²SCAN": 0.53, "HSE06": 0.33, "DD-PBE0": -0.01, "HISS": -0.01}, {"member": "cell 4, site 144 (InZn3)", "r²SCAN": 0.38, "HSE06": 0.2, "DD-PBE0": -0.14, "HISS": -0.13, "HSE06, relaxed": 0.17}, {"member": "cell 4, site 160 (In3Ga)", "note": "Its trapped form is shallow in r²SCAN.", "r²SCAN": 0.97, "HSE06": 0.82, "DD-PBE0": 0.49, "HISS": 0.61}, {"member": "cell 4, site 93 (In3Ga)", "r²SCAN": 0.43, "HSE06": 0.23, "DD-PBE0": -0.11, "HISS": -0.12, "HSE06, relaxed": 0.2}, {"member": "cell 5, site 107 (In3Zn)", "note": "Its trapped form is shallow in r²SCAN.", "r²SCAN": 0.25, "HSE06": 0.13, "DD-PBE0": -0.21, "HISS": -0.13, "HSE06, relaxed": 0.12}, {"member": "cell 5, site 117 (In3)", "r²SCAN": 0.39, "HSE06": 0.2, "DD-PBE0": -0.14, "HISS": -0.09, "HSE06, relaxed": 0.18}, {"member": "cell 5, site 99 (In3Zn)", "r²SCAN": 0.71, "HSE06": 0.46, "DD-PBE0": 0.12, "HISS": 0.07, "HSE06, relaxed": 0.44}, {"member": "cell 6, site 152 (In2Zn2)", "r²SCAN": 0.76, "HSE06": 0.53, "DD-PBE0": 0.19, "HISS": 0.19, "HSE06, relaxed": 0.49}, {"member": "cell 6, site 158 (In2Ga)", "r²SCAN": 0.12, "HSE06": -0.1, "DD-PBE0": -0.44, "HISS": -0.49, "HSE06, relaxed": -0.12}, {"member": "cell 6, site 84 (In4)", "r²SCAN": 0.57, "HSE06": 0.34, "DD-PBE0": 0.01, "HISS": -0.01, "HSE06, relaxed": 0.32}, {"member": "cell 7, site 113 (In2Ga)", "r²SCAN": 0.22, "HSE06": -0.04, "DD-PBE0": -0.39, "HISS": -0.54, "HSE06, relaxed": -0.01}, {"member": "cell 7, site 115 (In2GaZn)", "note": "Its trapped form is shallow in r²SCAN.", "r²SCAN": 1.1, "HSE06": 1.01, "DD-PBE0": 0.69, "HISS": 0.89, "HSE06, relaxed": 0.97}, {"member": "cell 7, site 124 (In2Zn2)", "r²SCAN": 0.94, "HSE06": 0.8, "HISS": 0.57, "HSE06, relaxed": 0.77}, {"member": "cell 7, site 151 (In4)", "note": "Its trapped form is shallow in r²SCAN.", "r²SCAN": 0.82, "HSE06": 0.64, "DD-PBE0": 0.31, "HISS": 0.38, "HSE06, relaxed": 0.6}, {"member": "cell 8, site 108 (In2Zn2)", "note": "Its trapped form is shallow in r²SCAN.", "r²SCAN": 0.93, "HSE06": 0.83, "DD-PBE0": 0.51, "HISS": 0.62, "HSE06, relaxed": 0.79}, {"member": "cell 8, site 110 (In2Zn2)", "r²SCAN": 0.5, "HSE06": 0.33, "DD-PBE0": 0.0, "HISS": 0.07, "HSE06, relaxed": 0.31}, {"member": "cell 8, site 123 (In4)", "r²SCAN": 0.99, "HSE06": 0.74, "DD-PBE0": 0.4, "HISS": 0.36, "HSE06, relaxed": 0.71}, {"member": "cell 8, site 148 (InGa2)", "note": "Its trapped form is shallow in r²SCAN.", "r²SCAN": 1.31, "HSE06": 1.2, "DD-PBE0": 0.88, "HISS": 1.02, "HSE06, relaxed": 1.17}]}, {"quantity": "the level (+2/0) from the conduction edge with both charges at the chosen site, before any settling elsewhere, in eV", "methods_and_checks": ["Plane-wave PAW DFT, in periodic amorphous cells of about 72 metal atoms that a learned potential quenched and r²SCAN relaxed. r²SCAN found the structures, and the hybrids are single points there. DD-PBE0 has 1/ε∞ of exact exchange, and HISS is a double range-separated hybrid. \"HSE06, relaxed\" is no single point, but has each structure converged again in HSE06. At each charge DFT relaxed starting structures about the site, and for a full shell that stayed there a learned potential proposed more. The lowest form at the site was taken, which needn't be the lowest in the cell. Where hops were searched, it then settled, step by step, into any lower minimum that it reaches with its electrons kept, either over less than 0.2 eV or, if that minimum is no hop away, by a way no higher than its lowest hop. Values are for the settled form unless they say otherwise. A vacancy lies at that O site of the perfect film which is left over when all O are matched to those by the least movement, so it can move while trapped electrons stay on some of the same metals. An ionised one often settles at another site, and its main level then includes that move. Annealing, which wasn't done, would let an ionised one find lower sites and the glass close up further about it, and so raise its levels. A formation energy has the Fermi level at the conduction edge, counts O from ½O₂ and H from ½H₂ at rest, and has Kumagai and Oba's correction for a charge's images. A level (q/q′) is the Fermi level at which those charges tie. Levels are counted from the same method's conduction edge in the perfect cell, with its atoms at rest, so a negative one is in the gap and a positive one in the band. A site that has no such form, as one that traps nothing, has no value. From each method's conduction edge, 29 levels lay on average 0.57 eV higher in r²SCAN than in the RPA with G₀W₀'s edge, and 0.40 higher in HSE06 (19 and 14% of G₀W₀'s gap). DD-PBE0's and HISS's differed from the RPA's by 2 and 5% of it (root mean squares), though their gaps are 17% wider. In a larger sample r²SCAN's offset from the RPA was about 60% greater in Ga₂O₃ than in In-rich films, and HSE06's 35% (from seven and eight levels), so both probably understate a fall in levels with Ga. Shallow forms may ionise in a larger cell, and are commonest in films with little Ga. We found no measured thermodynamic level or formation energy of this defect in an amorphous film, so those and their trends with composition are unchecked. In crystalline ZnO, each method makes the vacancy deep, with no stable +1 charge, as is observed. Its filled level's depth there was 32% (1.0 eV) less than its absorption peak's energy in HSE06, which misses our bar of 0.8 eV, and 9 to 11% less in DD-PBE0 and HISS. With no bar set, 53 neutral vacancies' filled levels in amorphous InGaZnO₄ were compared with the mean optical depths of states in two sorts of transistor, which were put down to vacancies only by comparison with DFT. On average HSE06's were 17 and 31% too shallow, DD-PBE0's 36 and 13% too deep, and HISS's within 15%. HSE06's gap of amorphous InGaZnO₄ is 21% under measured ones, and DD-PBE0's and HISS's are 8 to 9% over."], "members": [{"member": "cell 1, site 112 (In2Ga)", "note": "Its trapped form is shallow in r²SCAN.", "r²SCAN": 0.75, "HSE06": 0.55, "DD-PBE0": 0.21, "HISS": 0.23, "HSE06, relaxed": 0.53}, {"member": "cell 1, site 124 (In3)", "r²SCAN": -0.12, "HSE06": -0.28, "DD-PBE0": -0.61, "HISS": -0.54}, {"member": "cell 1, site 127 (In2Ga2)", "r²SCAN": 0.52, "HSE06": 0.41, "DD-PBE0": 0.08, "HISS": 0.19, "HSE06, relaxed": 0.38}, {"member": "cell 2, site 106 (In3)", "r²SCAN": 0.26, "HSE06": 0.11, "DD-PBE0": -0.22, "HISS": -0.18, "HSE06, relaxed": 0.08}, {"member": "cell 2, site 159 (In2Zn2)", "r²SCAN": 0.4, "HSE06": 0.21, "DD-PBE0": -0.12, "HISS": -0.09, "HSE06, relaxed": 0.13}, {"member": "cell 2, site 160 (In3)", "r²SCAN": 0.06, "HSE06": -0.18, "DD-PBE0": -0.52, "HISS": -0.56, "HSE06, relaxed": -0.2}, {"member": "cell 2, site 72 (In2Zn)", "note": "Its trapped form is shallow in r²SCAN.", "r²SCAN": 0.3, "HSE06": 0.22, "DD-PBE0": -0.08, "HISS": 0.1, "HSE06, relaxed": 0.15}, {"member": "cell 3, site 118 (In2Zn2)", "note": "Its defect led to a lower form of the cell.", "r²SCAN": 0.74, "HSE06": 0.66, "DD-PBE0": 0.35, "HISS": 0.51, "HSE06, relaxed": 0.62}, {"member": "cell 3, site 136 (In3Ga)", "r²SCAN": 0.15, "HSE06": -0.09, "DD-PBE0": -0.43, "HISS": -0.52, "HSE06, relaxed": -0.13}, {"member": "cell 3, site 154 (In4)", "r²SCAN": -0.08, "HSE06": -0.3, "DD-PBE0": -0.64, "HISS": -0.65, "HSE06, relaxed": -0.34}, {"member": "cell 3, site 71 (In2GaZn)", "HSE06": 0.23, "DD-PBE0": -0.1, "HISS": -0.02, "HSE06, relaxed": 0.17}, {"member": "cell 4, site 114 (In2Zn)", "r²SCAN": 0.41, "HSE06": 0.27, "DD-PBE0": -0.07, "HISS": -0.01, "HSE06, relaxed": 0.24}, {"member": "cell 4, site 144 (InZn3)", "r²SCAN": 0.17, "HSE06": 0.05, "DD-PBE0": -0.28, "HISS": -0.19, "HSE06, relaxed": 0.01}, {"member": "cell 4, site 160 (In3Ga)", "note": "Its trapped form is shallow in r²SCAN.", "r²SCAN": 0.53, "DD-PBE0": 0.05, "HISS": 0.11, "HSE06, relaxed": 0.32}, {"member": "cell 4, site 93 (In3Ga)", "r²SCAN": 0.1, "HSE06": -0.12, "DD-PBE0": -0.46, "HISS": -0.49, "HSE06, relaxed": -0.16}, {"member": "cell 5, site 107 (In3Zn)", "note": "Its trapped form is shallow in r²SCAN.", "r²SCAN": 0.14, "HSE06": -0.03, "DD-PBE0": -0.36, "HISS": -0.31, "HSE06, relaxed": -0.06}, {"member": "cell 5, site 117 (In3)", "r²SCAN": 0.13, "HSE06": -0.1, "DD-PBE0": -0.44, "HISS": -0.46, "HSE06, relaxed": -0.13}, {"member": "cell 5, site 99 (In3Zn)", "r²SCAN": 0.59, "HSE06": 0.39, "DD-PBE0": 0.04, "HISS": 0.04, "HSE06, relaxed": 0.35}, {"member": "cell 6, site 152 (In2Zn2)", "r²SCAN": 0.38, "HSE06": 0.18, "DD-PBE0": -0.16, "HISS": -0.17, "HSE06, relaxed": 0.13}, {"member": "cell 6, site 84 (In4)", "r²SCAN": 0.43, "HSE06": 0.23, "DD-PBE0": -0.1, "HISS": -0.09, "HSE06, relaxed": 0.19}, {"member": "cell 7, site 113 (In2Ga)", "r²SCAN": 0.13, "HSE06": -0.07, "DD-PBE0": -0.41, "HISS": -0.48, "HSE06, relaxed": -0.09}, {"member": "cell 7, site 124 (In2Zn2)", "r²SCAN": 0.55, "HSE06": 0.31, "DD-PBE0": -0.03, "HISS": -0.09, "HSE06, relaxed": 0.28}, {"member": "cell 7, site 151 (In4)", "note": "Its trapped form is shallow in r²SCAN.", "r²SCAN": 0.62, "HSE06": 0.48, "DD-PBE0": 0.16, "HISS": 0.26}, {"member": "cell 8, site 108 (In2Zn2)", "note": "Its trapped form is shallow in r²SCAN.", "r²SCAN": 0.23, "HSE06": 0.1, "DD-PBE0": -0.23, "HISS": -0.18, "HSE06, relaxed": 0.07}, {"member": "cell 8, site 110 (In2Zn2)", "HSE06": 0.21, "DD-PBE0": -0.12, "HISS": -0.06, "HSE06, relaxed": 0.19}, {"member": "cell 8, site 123 (In4)", "r²SCAN": -0.12, "HSE06": -0.24, "DD-PBE0": -0.57, "HISS": -0.49}, {"member": "cell 8, site 148 (InGa2)", "note": "Its trapped form is shallow in r²SCAN.", "r²SCAN": 1.31, "HSE06": 1.2, "DD-PBE0": 0.88, "HISS": 1.02, "HSE06, relaxed": 1.17}]}, {"quantity": "the formation energy at charge +2, in eV", "methods_and_checks": ["Plane-wave PAW DFT, in periodic amorphous cells of about 72 metal atoms that a learned potential quenched and r²SCAN relaxed. r²SCAN found the structures, and the hybrids are single points there. DD-PBE0 has 1/ε∞ of exact exchange, and HISS is a double range-separated hybrid. \"HSE06, relaxed\" is no single point, but has each structure converged again in HSE06. At each charge DFT relaxed starting structures about the site, and for a full shell that stayed there a learned potential proposed more. The lowest form at the site was taken, which needn't be the lowest in the cell. Where hops were searched, it then settled, step by step, into any lower minimum that it reaches with its electrons kept, either over less than 0.2 eV or, if that minimum is no hop away, by a way no higher than its lowest hop. Values are for the settled form unless they say otherwise. A vacancy lies at that O site of the perfect film which is left over when all O are matched to those by the least movement, so it can move while trapped electrons stay on some of the same metals. An ionised one often settles at another site, and its main level then includes that move. Annealing, which wasn't done, would let an ionised one find lower sites and the glass close up further about it, and so raise its levels. A formation energy has the Fermi level at the conduction edge, counts O from ½O₂ and H from ½H₂ at rest, and has Kumagai and Oba's correction for a charge's images. A level (q/q′) is the Fermi level at which those charges tie. Levels are counted from the same method's conduction edge in the perfect cell, with its atoms at rest, so a negative one is in the gap and a positive one in the band. A site that has no such form, as one that traps nothing, has no value. From each method's conduction edge, 29 levels lay on average 0.57 eV higher in r²SCAN than in the RPA with G₀W₀'s edge, and 0.40 higher in HSE06 (19 and 14% of G₀W₀'s gap). DD-PBE0's and HISS's differed from the RPA's by 2 and 5% of it (root mean squares), though their gaps are 17% wider. In a larger sample r²SCAN's offset from the RPA was about 60% greater in Ga₂O₃ than in In-rich films, and HSE06's 35% (from seven and eight levels), so both probably understate a fall in levels with Ga. Shallow forms may ionise in a larger cell, and are commonest in films with little Ga. We found no measured thermodynamic level or formation energy of this defect in an amorphous film, so those and their trends with composition are unchecked. In crystalline ZnO, each method makes the vacancy deep, with no stable +1 charge, as is observed. Its filled level's depth there was 32% (1.0 eV) less than its absorption peak's energy in HSE06, which misses our bar of 0.8 eV, and 9 to 11% less in DD-PBE0 and HISS. With no bar set, 53 neutral vacancies' filled levels in amorphous InGaZnO₄ were compared with the mean optical depths of states in two sorts of transistor, which were put down to vacancies only by comparison with DFT. On average HSE06's were 17 and 31% too shallow, DD-PBE0's 36 and 13% too deep, and HISS's within 15%. HSE06's gap of amorphous InGaZnO₄ is 21% under measured ones, and DD-PBE0's and HISS's are 8 to 9% over."], "members": [{"member": "cell 1, site 112 (In2Ga)", "r²SCAN": 2.38, "HSE06": 2.64, "DD-PBE0": 3.36, "HISS": 3.78, "HSE06, relaxed": 2.67}, {"member": "cell 1, site 124 (In3)", "note": "Its own metals are In2Zn2.", "r²SCAN": 2.2, "HSE06": 2.24, "DD-PBE0": 2.95, "HISS": 3.14, "HSE06, relaxed": 2.28}, {"member": "cell 1, site 127 (In2Ga2)", "note": "Its own metals are InGa2.", "r²SCAN": 2.4, "HSE06": 2.44, "DD-PBE0": 3.15, "HISS": 3.39, "HSE06, relaxed": 2.49}, {"member": "cell 1, site 95 (In2Zn)", "note": "Its own metals are In2GaZn.", "r²SCAN": 1.51, "HSE06": 1.62, "DD-PBE0": 2.32, "HISS": 2.53, "HSE06, relaxed": 1.67}, {"member": "cell 2, site 106 (In3)", "note": "Its own metals are In2Zn2.", "r²SCAN": 2.3, "HSE06": 2.33, "DD-PBE0": 3.03, "HISS": 3.34, "HSE06, relaxed": 2.39}, {"member": "cell 2, site 159 (In2Zn2)", "r²SCAN": 3.2, "HSE06": 3.37, "DD-PBE0": 4.07, "HISS": 4.51, "HSE06, relaxed": 3.45}, {"member": "cell 2, site 160 (In3)", "r²SCAN": 2.15, "HSE06": 2.46, "DD-PBE0": 3.17, "HISS": 3.74, "HSE06, relaxed": 2.53}, {"member": "cell 2, site 72 (In2Zn)", "note": "Its own metals are In3.", "r²SCAN": 2.55, "HSE06": 2.57, "DD-PBE0": 3.26, "HISS": 3.45, "HSE06, relaxed": 2.64}, {"member": "cell 3, site 118 (In2Zn2)", "note": "Its defect led to a lower form of the cell.", "r²SCAN": 2.61, "HSE06": 2.57, "DD-PBE0": 3.25, "HISS": 3.41, "HSE06, relaxed": 2.66}, {"member": "cell 3, site 136 (In3Ga)", "r²SCAN": 3.74, "HSE06": 3.88, "DD-PBE0": 4.6, "HISS": 5.05, "HSE06, relaxed": 3.97}, {"member": "cell 3, site 154 (In4)", "r²SCAN": 3.21, "HSE06": 3.34, "DD-PBE0": 4.06, "HISS": 4.46, "HSE06, relaxed": 3.43}, {"member": "cell 3, site 71 (In2GaZn)", "r²SCAN": 3.24, "HSE06": 3.29, "DD-PBE0": 4.0, "HISS": 4.3, "HSE06, relaxed": 3.39}, {"member": "cell 4, site 114 (In2Zn)", "r²SCAN": 2.37, "HSE06": 2.62, "DD-PBE0": 3.33, "HISS": 3.76, "HSE06, relaxed": 2.68}, {"member": "cell 4, site 144 (InZn3)", "r²SCAN": 2.72, "HSE06": 2.81, "DD-PBE0": 3.51, "HISS": 3.78, "HSE06, relaxed": 2.89}, {"member": "cell 4, site 160 (In3Ga)", "note": "Its own metals are In4.", "r²SCAN": 2.51, "HSE06": 2.59, "DD-PBE0": 3.3, "HISS": 3.61}, {"member": "cell 4, site 93 (In3Ga)", "note": "Its own metals are In3.", "r²SCAN": 2.59, "HSE06": 2.76, "DD-PBE0": 3.47, "HISS": 3.86, "HSE06, relaxed": 2.84}, {"member": "cell 5, site 107 (In3Zn)", "r²SCAN": 3.69, "HSE06": 3.91, "DD-PBE0": 4.64, "HISS": 5.08, "HSE06, relaxed": 3.95}, {"member": "cell 5, site 117 (In3)", "r²SCAN": 3.19, "HSE06": 3.44, "DD-PBE0": 4.16, "HISS": 4.68, "HSE06, relaxed": 3.51}, {"member": "cell 5, site 126 (In3)", "note": "Its own metals are In2Ga.", "r²SCAN": 1.96, "HSE06": 2.04, "DD-PBE0": 2.75, "HISS": 3.08, "HSE06, relaxed": 2.11}, {"member": "cell 5, site 99 (In3Zn)", "note": "Its own metals are In3.", "r²SCAN": 1.9, "HSE06": 2.12, "DD-PBE0": 2.84, "HISS": 3.27, "HSE06, relaxed": 2.12}, {"member": "cell 6, site 152 (In2Zn2)", "note": "Its own metals are In3Zn.", "r²SCAN": 2.08, "HSE06": 2.24, "DD-PBE0": 2.95, "HISS": 3.26, "HSE06, relaxed": 2.33}, {"member": "cell 6, site 158 (In2Ga)", "note": "Its own metals are In3Zn.", "r²SCAN": 2.85, "HSE06": 2.96, "DD-PBE0": 3.66, "HISS": 3.97, "HSE06, relaxed": 3.02}, {"member": "cell 6, site 71 (In2GaZn)", "r²SCAN": 1.61, "HSE06": 1.62, "DD-PBE0": 2.31, "HISS": 2.46, "HSE06, relaxed": 1.71}, {"member": "cell 6, site 84 (In4)", "r²SCAN": 3.08, "HSE06": 3.23, "DD-PBE0": 3.94, "HISS": 4.36, "HSE06, relaxed": 3.31}, {"member": "cell 7, site 113 (In2Ga)", "r²SCAN": 2.92, "HSE06": 2.93, "DD-PBE0": 3.62, "HISS": 3.81, "HSE06, relaxed": 2.96}, {"member": "cell 7, site 115 (In2GaZn)", "note": "Its own metals are In2Ga.", "r²SCAN": 1.51, "HSE06": 1.51, "DD-PBE0": 2.19, "HISS": 2.29, "HSE06, relaxed": 1.58}, {"member": "cell 7, site 124 (In2Zn2)", "r²SCAN": 2.43, "HSE06": 2.69, "DD-PBE0": 3.42, "HISS": 3.97, "HSE06, relaxed": 2.75}, {"member": "cell 7, site 151 (In4)", "r²SCAN": 1.44, "HSE06": 1.49, "DD-PBE0": 2.18, "HISS": 2.33, "HSE06, relaxed": 1.55}, {"member": "cell 8, site 108 (In2Zn2)", "r²SCAN": 2.49, "HSE06": 2.57, "DD-PBE0": 3.27, "HISS": 3.53, "HSE06, relaxed": 2.62}, {"member": "cell 8, site 110 (In2Zn2)", "r²SCAN": 3.0, "HSE06": 3.11, "DD-PBE0": 3.81, "HISS": 4.14, "HSE06, relaxed": 3.15}, {"member": "cell 8, site 123 (In4)", "note": "Its own metals are InGaZn.", "r²SCAN": 2.34, "HSE06": 2.57, "DD-PBE0": 3.27, "HISS": 3.74, "HSE06, relaxed": 2.63}, {"member": "cell 8, site 148 (InGa2)", "r²SCAN": 1.12, "HSE06": 1.14, "DD-PBE0": 1.83, "HISS": 1.98, "HSE06, relaxed": 1.19}], "agreement": {"margin": 0.05, "all methods": {"on_each_member's_sign": {"agree": 32, "disagree": 0}, "on_each_pair's_order": {"agree": 422, "disagree": 36, "too_close_to_tell": 38}}, "HSE06 against r²SCAN": {"on_each_member's_sign": {"agree": 32, "disagree": 0}, "on_each_pair's_order": {"agree": 446, "disagree": 10, "too_close_to_tell": 40}, "mean_difference": 0.119, "mean_absolute_difference_as_percent_of_the_mean_size": 4.9, "mean_absolute_difference_in_changes_between_members_as_percent_of_their_mean_size": 14.6}, "DD-PBE0 against r²SCAN": {"on_each_member's_sign": {"agree": 32, "disagree": 0}, "on_each_pair's_order": {"agree": 445, "disagree": 14, "too_close_to_tell": 37}, "mean_difference": 0.824, "mean_absolute_difference_as_percent_of_the_mean_size": 33.3, "mean_absolute_difference_in_changes_between_members_as_percent_of_their_mean_size": 16.2}, "HISS against r²SCAN": {"on_each_member's_sign": {"agree": 32, "disagree": 0}, "on_each_pair's_order": {"agree": 422, "disagree": 36, "too_close_to_tell": 38}, "mean_difference": 1.15, "mean_absolute_difference_as_percent_of_the_mean_size": 46.4, "mean_absolute_difference_in_changes_between_members_as_percent_of_their_mean_size": 35.9}, "HSE06, relaxed against r²SCAN": {"on_each_member's_sign": {"agree": 31, "disagree": 0}, "on_each_pair's_order": {"agree": 422, "disagree": 7, "too_close_to_tell": 36}, "mean_difference": 0.184, "mean_absolute_difference_as_percent_of_the_mean_size": 7.4, "mean_absolute_difference_in_changes_between_members_as_percent_of_their_mean_size": 14.4}}}, {"quantity": "the formation energy at charge 0, in eV", "methods_and_checks": ["Plane-wave PAW DFT, in periodic amorphous cells of about 72 metal atoms that a learned potential quenched and r²SCAN relaxed. r²SCAN found the structures, and the hybrids are single points there. DD-PBE0 has 1/ε∞ of exact exchange, and HISS is a double range-separated hybrid. \"HSE06, relaxed\" is no single point, but has each structure converged again in HSE06. At each charge DFT relaxed starting structures about the site, and for a full shell that stayed there a learned potential proposed more. The lowest form at the site was taken, which needn't be the lowest in the cell. Where hops were searched, it then settled, step by step, into any lower minimum that it reaches with its electrons kept, either over less than 0.2 eV or, if that minimum is no hop away, by a way no higher than its lowest hop. Values are for the settled form unless they say otherwise. A vacancy lies at that O site of the perfect film which is left over when all O are matched to those by the least movement, so it can move while trapped electrons stay on some of the same metals. An ionised one often settles at another site, and its main level then includes that move. Annealing, which wasn't done, would let an ionised one find lower sites and the glass close up further about it, and so raise its levels. A formation energy has the Fermi level at the conduction edge, counts O from ½O₂ and H from ½H₂ at rest, and has Kumagai and Oba's correction for a charge's images. A level (q/q′) is the Fermi level at which those charges tie. Levels are counted from the same method's conduction edge in the perfect cell, with its atoms at rest, so a negative one is in the gap and a positive one in the band. A site that has no such form, as one that traps nothing, has no value. From each method's conduction edge, 29 levels lay on average 0.57 eV higher in r²SCAN than in the RPA with G₀W₀'s edge, and 0.40 higher in HSE06 (19 and 14% of G₀W₀'s gap). DD-PBE0's and HISS's differed from the RPA's by 2 and 5% of it (root mean squares), though their gaps are 17% wider. In a larger sample r²SCAN's offset from the RPA was about 60% greater in Ga₂O₃ than in In-rich films, and HSE06's 35% (from seven and eight levels), so both probably understate a fall in levels with Ga. Shallow forms may ionise in a larger cell, and are commonest in films with little Ga. We found no measured thermodynamic level or formation energy of this defect in an amorphous film, so those and their trends with composition are unchecked. In crystalline ZnO, each method makes the vacancy deep, with no stable +1 charge, as is observed. Its filled level's depth there was 32% (1.0 eV) less than its absorption peak's energy in HSE06, which misses our bar of 0.8 eV, and 9 to 11% less in DD-PBE0 and HISS. With no bar set, 53 neutral vacancies' filled levels in amorphous InGaZnO₄ were compared with the mean optical depths of states in two sorts of transistor, which were put down to vacancies only by comparison with DFT. On average HSE06's were 17 and 31% too shallow, DD-PBE0's 36 and 13% too deep, and HISS's within 15%. HSE06's gap of amorphous InGaZnO₄ is 21% under measured ones, and DD-PBE0's and HISS's are 8 to 9% over."], "members": [{"member": "cell 1, site 112 (In2Ga)", "note": "Its trapped form is shallow in r²SCAN.", "r²SCAN": 3.89, "HSE06": 3.74, "DD-PBE0": 3.78, "HISS": 4.25, "HSE06, relaxed": 3.73}, {"member": "cell 1, site 124 (In3)", "r²SCAN": 2.82, "HSE06": 2.52, "DD-PBE0": 2.54, "HISS": 2.8, "HSE06, relaxed": 2.53}, {"member": "cell 1, site 127 (In2Ga2)", "note": "Its own metals are InGa2.", "r²SCAN": 2.85, "HSE06": 2.57, "DD-PBE0": 2.58, "HISS": 2.85, "HSE06, relaxed": 2.58}, {"member": "cell 1, site 95 (In2Zn)", "note": "Its trapped form is shallow in r²SCAN.", "r²SCAN": 2.85, "HSE06": 2.68, "DD-PBE0": 2.73, "HISS": 3.17, "HSE06, relaxed": 2.66}, {"member": "cell 2, site 106 (In3)", "r²SCAN": 3.21, "HSE06": 2.95, "DD-PBE0": 2.99, "HISS": 3.37, "HSE06, relaxed": 2.94}, {"member": "cell 2, site 159 (In2Zn2)", "r²SCAN": 4.0, "HSE06": 3.78, "DD-PBE0": 3.83, "HISS": 4.33, "HSE06, relaxed": 3.72}, {"member": "cell 2, site 160 (In3)", "r²SCAN": 3.41, "HSE06": 3.29, "DD-PBE0": 3.33, "HISS": 3.85, "HSE06, relaxed": 3.28}, {"member": "cell 2, site 72 (In2Zn)", "note": "Its trapped form is shallow in r²SCAN.", "r²SCAN": 3.48, "HSE06": 3.2, "DD-PBE0": 3.28, "HISS": 3.72, "HSE06, relaxed": 3.11}, {"member": "cell 3, site 118 (In2Zn2)", "note": "Its defect led to a lower form of the cell.", "r²SCAN": 4.1, "HSE06": 3.9, "DD-PBE0": 3.95, "HISS": 4.42, "HSE06, relaxed": 3.89}, {"member": "cell 3, site 136 (In3Ga)", "r²SCAN": 4.05, "HSE06": 3.71, "DD-PBE0": 3.73, "HISS": 4.01, "HSE06, relaxed": 3.7}, {"member": "cell 3, site 154 (In4)", "r²SCAN": 3.05, "HSE06": 2.75, "DD-PBE0": 2.78, "HISS": 3.15, "HSE06, relaxed": 2.76}, {"member": "cell 3, site 71 (In2GaZn)", "r²SCAN": 3.99, "HSE06": 3.76, "DD-PBE0": 3.8, "HISS": 4.25, "HSE06, relaxed": 3.73}, {"member": "cell 4, site 114 (In2Zn)", "r²SCAN": 3.19, "HSE06": 3.15, "DD-PBE0": 3.2, "HISS": 3.73, "HSE06, relaxed": 3.15}, {"member": "cell 4, site 144 (InZn3)", "r²SCAN": 3.06, "HSE06": 2.9, "DD-PBE0": 2.94, "HISS": 3.41, "HSE06, relaxed": 2.91}, {"member": "cell 4, site 160 (In3Ga)", "note": "Its trapped form is shallow in r²SCAN.", "r²SCAN": 4.45, "HSE06": 4.23, "DD-PBE0": 4.29, "HISS": 4.83, "HSE06, relaxed": 4.2}, {"member": "cell 4, site 93 (In3Ga)", "r²SCAN": 3.45, "HSE06": 3.22, "DD-PBE0": 3.26, "HISS": 3.63, "HSE06, relaxed": 3.23}, {"member": "cell 5, site 107 (In3Zn)", "note": "Its trapped form is shallow in r²SCAN.", "r²SCAN": 3.98, "HSE06": 3.86, "DD-PBE0": 3.92, "HISS": 4.45, "HSE06, relaxed": 3.83}, {"member": "cell 5, site 117 (In3)", "r²SCAN": 3.46, "HSE06": 3.25, "DD-PBE0": 3.29, "HISS": 3.76, "HSE06, relaxed": 3.25}, {"member": "cell 5, site 99 (In3Zn)", "r²SCAN": 3.31, "HSE06": 3.04, "DD-PBE0": 3.07, "HISS": 3.41, "HSE06, relaxed": 3.01}, {"member": "cell 6, site 152 (In2Zn2)", "r²SCAN": 3.6, "HSE06": 3.3, "DD-PBE0": 3.33, "HISS": 3.65, "HSE06, relaxed": 3.31}, {"member": "cell 6, site 158 (In2Ga)", "r²SCAN": 3.58, "HSE06": 3.39, "DD-PBE0": 3.43, "HISS": 3.88, "HSE06, relaxed": 3.39}, {"member": "cell 6, site 84 (In4)", "r²SCAN": 3.95, "HSE06": 3.7, "DD-PBE0": 3.74, "HISS": 4.18, "HSE06, relaxed": 3.68}, {"member": "cell 7, site 113 (In2Ga)", "r²SCAN": 3.18, "HSE06": 2.79, "DD-PBE0": 2.79, "HISS": 2.85, "HSE06, relaxed": 2.79}, {"member": "cell 7, site 115 (In2GaZn)", "note": "Its trapped form is shallow in r²SCAN.", "r²SCAN": 3.7, "HSE06": 3.52, "DD-PBE0": 3.57, "HISS": 4.07, "HSE06, relaxed": 3.53}, {"member": "cell 7, site 124 (In2Zn2)", "r²SCAN": 3.54, "HSE06": 3.32, "DD-PBE0": 3.36, "HISS": 3.79, "HSE06, relaxed": 3.32}, {"member": "cell 7, site 151 (In4)", "note": "Its trapped form is shallow in r²SCAN.", "r²SCAN": 3.51, "HSE06": 3.22, "DD-PBE0": 3.27, "HISS": 3.69, "HSE06, relaxed": 3.2}, {"member": "cell 8, site 108 (In2Zn2)", "note": "Its trapped form is shallow in r²SCAN.", "r²SCAN": 2.96, "HSE06": 2.76, "DD-PBE0": 2.8, "HISS": 3.18, "HSE06, relaxed": 2.75}, {"member": "cell 8, site 110 (In2Zn2)", "r²SCAN": 3.73, "HSE06": 3.53, "DD-PBE0": 3.57, "HISS": 4.02, "HSE06, relaxed": 3.53}, {"member": "cell 8, site 123 (In4)", "r²SCAN": 3.83, "HSE06": 3.73, "DD-PBE0": 3.78, "HISS": 4.4}, {"member": "cell 8, site 148 (InGa2)", "note": "Its trapped form is shallow in r²SCAN.", "r²SCAN": 3.75, "HSE06": 3.54, "DD-PBE0": 3.58, "HISS": 4.03, "HSE06, relaxed": 3.52}], "agreement": {"margin": 0.05, "all methods": {"on_each_member's_sign": {"agree": 30, "disagree": 0}, "on_each_pair's_order": {"agree": 359, "disagree": 26, "too_close_to_tell": 50}}, "HSE06 against r²SCAN": {"on_each_member's_sign": {"agree": 30, "disagree": 0}, "on_each_pair's_order": {"agree": 380, "disagree": 5, "too_close_to_tell": 50}, "mean_difference": -0.221, "mean_absolute_difference_as_percent_of_the_mean_size": 6.3, "mean_absolute_difference_in_changes_between_members_as_percent_of_their_mean_size": 17.1}, "DD-PBE0 against r²SCAN": {"on_each_member's_sign": {"agree": 30, "disagree": 0}, "on_each_pair's_order": {"agree": 379, "disagree": 5, "too_close_to_tell": 51}, "mean_difference": -0.181, "mean_absolute_difference_as_percent_of_the_mean_size": 5.1, "mean_absolute_difference_in_changes_between_members_as_percent_of_their_mean_size": 19.1}, "HISS against r²SCAN": {"on_each_member's_sign": {"agree": 30, "disagree": 0}, "on_each_pair's_order": {"agree": 361, "disagree": 25, "too_close_to_tell": 49}, "mean_difference": 0.24, "mean_absolute_difference_as_percent_of_the_mean_size": 7.5, "mean_absolute_difference_in_changes_between_members_as_percent_of_their_mean_size": 41.4}, "HSE06, relaxed against r²SCAN": {"on_each_member's_sign": {"agree": 29, "disagree": 0}, "on_each_pair's_order": {"agree": 357, "disagree": 5, "too_close_to_tell": 44}, "mean_difference": -0.237, "mean_absolute_difference_as_percent_of_the_mean_size": 6.7, "mean_absolute_difference_in_changes_between_members_as_percent_of_their_mean_size": 17.3}}}, {"quantity": "the barrier of the lowest hop found at charge +2 (the vacancy moves), in eV", "methods_and_checks": ["Plane-wave PAW DFT, in periodic amorphous cells of about 72 metal atoms that a learned potential quenched and r²SCAN relaxed. r²SCAN found the structures, and the hybrids are single points there. DD-PBE0 has 1/ε∞ of exact exchange, and HISS is a double range-separated hybrid. \"HSE06, relaxed\" is no single point, but has each structure converged again in HSE06. At each charge DFT relaxed starting structures about the site, and for a full shell that stayed there a learned potential proposed more. The lowest form at the site was taken, which needn't be the lowest in the cell. Where hops were searched, it then settled, step by step, into any lower minimum that it reaches with its electrons kept, either over less than 0.2 eV or, if that minimum is no hop away, by a way no higher than its lowest hop. Values are for the settled form unless they say otherwise. A vacancy lies at that O site of the perfect film which is left over when all O are matched to those by the least movement, so it can move while trapped electrons stay on some of the same metals. An ionised one often settles at another site, and its main level then includes that move. Annealing, which wasn't done, would let an ionised one find lower sites and the glass close up further about it, and so raise its levels. A hop moves an O or H by over 1.5 Å to another site, or changes what an H is bonded to. It keeps any trapped electrons at every minimum and saddle on its way, and in r²SCAN has a barrier back of at least 0.15 eV. Its barrier is r²SCAN's highest saddle over the start, with no zero-point energy or correction for images. Where it has several, those within 0.1 eV of that one were tested too, and some lower ones, as where its prefactor is large. Its rate adds the waiting time over any of them that lengthens the wait by a quarter or more in some method. An untested one may still be the slowest. A rate is along that one way, and counts no time in any minimum but the start. A hop's end may fall further. A single hop may be undone, so these aren't the activation energies of diffusion. A hop is a site's lowest of its sort in r²SCAN, even where the defect would sooner ionise. A site has no value where none of that sort was converged, and may have none where its search suggests a lower one, so those that have one needn't be typical. Nor has it one in a method in which the hop is shallow, with a filled level at its start or a counted saddle over the conduction edge or within 0.3 eV of it. Against the RPA at the same structures, 36 barriers of defects with H were on average 12% lower in r²SCAN, and 7 to 8% in HSE06 and DD-PBE0, while HISS's scattered by 12%. For 24 of bare vacancies, the root mean square difference was 5% in HSE06 and DD-PBE0, 10% in r²SCAN and 14% in HISS. Converged again in cells eight times as large, in r²SCAN at the lower cutoff, 61 barriers moved by 0.10 eV (root mean square; 12% of their mean), and most where the defect rearranges the film widely. Nine more had saddles whose filled level lay over r²SCAN's conduction edge or within 0.3 eV of it, and at least four of those ionised. Even with their electrons kept at the defect, the nine fell by 25% on average (17% in HSE06 at those structures), and two by over 75%. We found no measured barrier or rate that is known to be this defect's, so these values are unchecked. Models of films' anneals and transistors' drift that were built on like calculations have missed their tests against measurements."], "members": [{"member": "cell 1, site 112 (In2Ga)", "r²SCAN": 0.44, "HSE06": 0.24, "DD-PBE0": 0.22, "HISS": 0.01, "HSE06, relaxed": 0.25}, {"member": "cell 1, site 124 (In3)", "note": "Its own metals are In2Zn2.", "r²SCAN": 0.54, "HSE06": 0.6, "DD-PBE0": 0.6, "HISS": 0.7, "HSE06, relaxed": 0.59}, {"member": "cell 1, site 127 (In2Ga2)", "note": "Its own metals are InGa2.", "HSE06": 0.39, "DD-PBE0": 0.38, "HISS": 0.33, "HSE06, relaxed": 0.39}, {"member": "cell 1, site 95 (In2Zn)", "note": "Its own metals are In2GaZn.", "r²SCAN": 0.6, "HSE06": 0.66, "DD-PBE0": 0.67, "HISS": 0.8, "HSE06, relaxed": 0.66}, {"member": "cell 2, site 106 (In3)", "note": "Its own metals are In2Zn2.", "r²SCAN": 0.43, "HSE06": 0.46, "DD-PBE0": 0.45, "HISS": 0.39, "HSE06, relaxed": 0.44}, {"member": "cell 2, site 159 (In2Zn2)", "HSE06": 0.59, "DD-PBE0": 0.59, "HISS": 0.7, "HSE06, relaxed": 0.59}, {"member": "cell 2, site 160 (In3)", "r²SCAN": 0.29, "HSE06": 0.2, "DD-PBE0": 0.2, "HISS": 0.18, "HSE06, relaxed": 0.2}, {"member": "cell 2, site 72 (In2Zn)", "note": "Its own metals are In3.", "r²SCAN": 0.32, "HSE06": 0.33, "DD-PBE0": 0.34, "HISS": 0.44, "HSE06, relaxed": 0.34}, {"member": "cell 3, site 118 (In2Zn2)", "note": "Its defect led to a lower form of the cell.", "r²SCAN": 0.96, "HSE06": 1.1, "DD-PBE0": 1.12, "HISS": 1.27, "HSE06, relaxed": 1.1}, {"member": "cell 3, site 136 (In3Ga)", "r²SCAN": 0.3, "HSE06": 0.33, "DD-PBE0": 0.33, "HSE06, relaxed": 0.31}, {"member": "cell 3, site 154 (In4)", "r²SCAN": 0.24, "HSE06": 0.24, "DD-PBE0": 0.24, "HISS": 0.23, "HSE06, relaxed": 0.26}, {"member": "cell 3, site 71 (In2GaZn)", "HSE06": 0.46, "HISS": 0.53}, {"member": "cell 4, site 114 (In2Zn)", "r²SCAN": 1.09, "HSE06": 1.13, "DD-PBE0": 1.14, "HISS": 1.26, "HSE06, relaxed": 1.14}, {"member": "cell 4, site 144 (InZn3)", "r²SCAN": 0.26, "HSE06": 0.29, "DD-PBE0": 0.3, "HISS": 0.35, "HSE06, relaxed": 0.28}, {"member": "cell 4, site 160 (In3Ga)", "note": "Its own metals are In4.", "r²SCAN": 0.7, "HSE06": 0.78, "DD-PBE0": 0.78, "HISS": 0.92}, {"member": "cell 4, site 93 (In3Ga)", "note": "Its own metals are In3.", "r²SCAN": 0.61, "HSE06": 0.59, "DD-PBE0": 0.59, "HISS": 0.57, "HSE06, relaxed": 0.59}, {"member": "cell 5, site 107 (In3Zn)", "r²SCAN": 0.4, "HSE06": 0.44, "DD-PBE0": 0.43, "HISS": 0.45, "HSE06, relaxed": 0.43}, {"member": "cell 5, site 117 (In3)", "r²SCAN": 0.48, "HSE06": 0.44, "DD-PBE0": 0.44, "HSE06, relaxed": 0.43}, {"member": "cell 5, site 126 (In3)", "note": "Its own metals are In2Ga.", "r²SCAN": 0.48, "HSE06": 0.56, "DD-PBE0": 0.57, "HISS": 0.71, "HSE06, relaxed": 0.54}, {"member": "cell 5, site 99 (In3Zn)", "note": "Its own metals are In3.", "r²SCAN": 0.75, "HSE06": 0.75, "DD-PBE0": 0.75, "HISS": 0.78, "HSE06, relaxed": 0.75}, {"member": "cell 6, site 152 (In2Zn2)", "note": "Its own metals are In3Zn.", "r²SCAN": 0.65, "HSE06": 0.68, "DD-PBE0": 0.68, "HISS": 0.71, "HSE06, relaxed": 0.67}, {"member": "cell 6, site 158 (In2Ga)", "note": "Its own metals are In3Zn.", "r²SCAN": 0.64, "HSE06": 0.69, "DD-PBE0": 0.7, "HISS": 0.77, "HSE06, relaxed": 0.68}, {"member": "cell 6, site 71 (In2GaZn)", "r²SCAN": 1.1, "HSE06": 1.18, "DD-PBE0": 1.19, "HISS": 1.34, "HSE06, relaxed": 1.19}, {"member": "cell 6, site 84 (In4)", "r²SCAN": 0.45, "HSE06": 0.53, "DD-PBE0": 0.54, "HISS": 0.65}, {"member": "cell 7, site 113 (In2Ga)", "r²SCAN": 0.22, "HSE06": 0.34, "DD-PBE0": 0.35, "HISS": 0.51}, {"member": "cell 7, site 115 (In2GaZn)", "note": "Its own metals are In2Ga.", "r²SCAN": 0.58, "HSE06": 0.66, "DD-PBE0": 0.68, "HISS": 0.92, "HSE06, relaxed": 0.68}, {"member": "cell 7, site 124 (In2Zn2)", "r²SCAN": 0.64, "HSE06": 0.53, "DD-PBE0": 0.52, "HISS": 0.43, "HSE06, relaxed": 0.54}, {"member": "cell 7, site 151 (In4)", "r²SCAN": 0.69, "HSE06": 0.75, "DD-PBE0": 0.75, "HISS": 0.86, "HSE06, relaxed": 0.75}, {"member": "cell 8, site 108 (In2Zn2)", "r²SCAN": 0.85, "HSE06": 1.01, "DD-PBE0": 1.03, "HISS": 1.2, "HSE06, relaxed": 1.02}, {"member": "cell 8, site 110 (In2Zn2)", "r²SCAN": 0.22, "HSE06": 0.16, "DD-PBE0": 0.16, "HISS": 0.08, "HSE06, relaxed": 0.17}, {"member": "cell 8, site 123 (In4)", "note": "Its own metals are InGaZn.", "r²SCAN": 0.38}, {"member": "cell 8, site 148 (InGa2)", "r²SCAN": 0.51, "HSE06": 0.52, "DD-PBE0": 0.52, "HISS": 0.59, "HSE06, relaxed": 0.53}]}, {"quantity": "the barrier of the lowest hop found at charge 0 (the vacancy moves), in eV", "methods_and_checks": ["Plane-wave PAW DFT, in periodic amorphous cells of about 72 metal atoms that a learned potential quenched and r²SCAN relaxed. r²SCAN found the structures, and the hybrids are single points there. DD-PBE0 has 1/ε∞ of exact exchange, and HISS is a double range-separated hybrid. \"HSE06, relaxed\" is no single point, but has each structure converged again in HSE06. At each charge DFT relaxed starting structures about the site, and for a full shell that stayed there a learned potential proposed more. The lowest form at the site was taken, which needn't be the lowest in the cell. Where hops were searched, it then settled, step by step, into any lower minimum that it reaches with its electrons kept, either over less than 0.2 eV or, if that minimum is no hop away, by a way no higher than its lowest hop. Values are for the settled form unless they say otherwise. A vacancy lies at that O site of the perfect film which is left over when all O are matched to those by the least movement, so it can move while trapped electrons stay on some of the same metals. An ionised one often settles at another site, and its main level then includes that move. Annealing, which wasn't done, would let an ionised one find lower sites and the glass close up further about it, and so raise its levels. A hop moves an O or H by over 1.5 Å to another site, or changes what an H is bonded to. It keeps any trapped electrons at every minimum and saddle on its way, and in r²SCAN has a barrier back of at least 0.15 eV. Its barrier is r²SCAN's highest saddle over the start, with no zero-point energy or correction for images. Where it has several, those within 0.1 eV of that one were tested too, and some lower ones, as where its prefactor is large. Its rate adds the waiting time over any of them that lengthens the wait by a quarter or more in some method. An untested one may still be the slowest. A rate is along that one way, and counts no time in any minimum but the start. A hop's end may fall further. A single hop may be undone, so these aren't the activation energies of diffusion. A hop is a site's lowest of its sort in r²SCAN, even where the defect would sooner ionise. A site has no value where none of that sort was converged, and may have none where its search suggests a lower one, so those that have one needn't be typical. Nor has it one in a method in which the hop is shallow, with a filled level at its start or a counted saddle over the conduction edge or within 0.3 eV of it. Against the RPA at the same structures, 36 barriers of defects with H were on average 12% lower in r²SCAN, and 7 to 8% in HSE06 and DD-PBE0, while HISS's scattered by 12%. For 24 of bare vacancies, the root mean square difference was 5% in HSE06 and DD-PBE0, 10% in r²SCAN and 14% in HISS. Converged again in cells eight times as large, in r²SCAN at the lower cutoff, 61 barriers moved by 0.10 eV (root mean square; 12% of their mean), and most where the defect rearranges the film widely. Nine more had saddles whose filled level lay over r²SCAN's conduction edge or within 0.3 eV of it, and at least four of those ionised. Even with their electrons kept at the defect, the nine fell by 25% on average (17% in HSE06 at those structures), and two by over 75%. We found no measured barrier or rate that is known to be this defect's, so these values are unchecked. Models of films' anneals and transistors' drift that were built on like calculations have missed their tests against measurements."], "members": [{"member": "cell 1, site 124 (In3)", "note": "In r²SCAN it would probably ionise first.", "DD-PBE0": 1.71, "HISS": 2.24}, {"member": "cell 1, site 127 (In2Ga2)", "note": "Its own metals are InGa2. In r²SCAN it would probably ionise first.", "DD-PBE0": 2.34, "HISS": 2.61}, {"member": "cell 2, site 160 (In3)", "note": "In r²SCAN it would probably ionise first.", "HSE06": 2.56, "DD-PBE0": 2.64, "HISS": 3.0, "HSE06, relaxed": 2.58}, {"member": "cell 3, site 136 (In3Ga)", "note": "In r²SCAN it would probably ionise first.", "DD-PBE0": 1.56, "HSE06, relaxed": 1.44}, {"member": "cell 3, site 154 (In4)", "note": "In r²SCAN it would probably ionise first.", "DD-PBE0": 2.08, "HISS": 2.31, "HSE06, relaxed": 2.01}, {"member": "cell 3, site 71 (In2GaZn)", "note": "In r²SCAN it would probably ionise first.", "DD-PBE0": 1.21}, {"member": "cell 4, site 144 (InZn3)", "note": "In r²SCAN it would probably ionise first.", "HSE06": 0.4, "HSE06, relaxed": 0.38}, {"member": "cell 5, site 107 (In3Zn)", "note": "In r²SCAN it would probably ionise first.", "HSE06": 1.93, "DD-PBE0": 1.98, "HISS": 2.19, "HSE06, relaxed": 1.95}, {"member": "cell 5, site 117 (In3)", "note": "In r²SCAN it would probably ionise first.", "DD-PBE0": 2.16, "HISS": 2.47, "HSE06, relaxed": 2.07}, {"member": "cell 6, site 158 (In2Ga)", "note": "In r²SCAN it would probably ionise first.", "HSE06": 1.48, "DD-PBE0": 1.51, "HISS": 1.7, "HSE06, relaxed": 1.48}, {"member": "cell 7, site 113 (In2Ga)", "note": "In r²SCAN it would probably ionise first.", "DD-PBE0": 2.24}, {"member": "cell 7, site 151 (In4)", "note": "In r²SCAN it would probably ionise first.", "DD-PBE0": 1.28}, {"member": "cell 8, site 108 (In2Zn2)", "note": "In r²SCAN it would probably ionise first.", "HSE06": 2.22, "DD-PBE0": 2.22, "HISS": 2.17, "HSE06, relaxed": 2.21}, {"member": "cell 8, site 123 (In4)", "DD-PBE0": 0.55}]}]}